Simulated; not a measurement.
{"formula": "Hf3Rh2Ir", "space_group": "P-3m1", "property": "Bader charges", "method": {"name": "r²SCAN, with Bader's analysis of the density", "program": "our DFT code", "known_error": "In our tests on over 100 crystals, our DFT code's and VASP's mean charges of an element differed by 0.01 e in the median, and by about 0.3 e at most, in perchlorates, where our DFT code's match a calculation with all the electrons."}, "notes": ["A Bader charge is not an oxidation state: in a salt it's usually smaller, and in an alloy it also counts how the atoms share the space.", "Our own script averages the atoms' charges, and gives any maximum of the density on a bond between two like atoms of a non-metal or metalloid to those atoms.", "Electrons between the atoms, as in an electride, count as an atom's unless the density has a maximum there.", "The values leave out spin–orbit coupling."], "structure": {"cell": {"a": 4.607, "c": 5.646}, "sites": [["Hf", "1a", 0, 0, 0], ["Hf", "2d", "1/3", "2/3", 0.3356], ["Rh", "2d", "1/3", "2/3", 0.8479], ["Ir", "1b", 0, 0, 0.5]], "relaxed_in": "r²SCAN", "starting_structure": "a calculated one from the Alexandria database"}, "values": {"mean_charges_e": {"Hf": 1.67, "Rh": -1.44, "Ir": -2.14}, "mean_basin_volumes_Å3": {"Hf": 13.0, "Rh": 20.3, "Ir": 24.2}}, "ground_state": {"method": "r²SCAN", "program": "our DFT code", "energy_above_hull_meV_per_atom": 77, "magnetic_order": "none"}, "run_times": {"this_property": ["Our DFT code, r²SCAN single point with Bader charges (6 atoms, 972 k-points): 26 s on 4 vCPUs (AMD EPYC)."]}}